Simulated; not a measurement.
{"formula": "Cr6RhIr5", "space_group": "Immm", "property": "orbital make-up of the electronic states", "method": {"name": "r²SCAN, with Löwdin's projections of the states", "program": "our DFT code", "known_error": "In our tests on 61 crystals, our DFT code and VASP agreed within 0.05 eV on a centre and 1 point on a share nine times in ten, but another choice of orbitals often changes a share by 10 to 60% of itself, and typically moves a centre by 0.1 eV, or by 0.3 for an early metal's d and 0.7 for a metal's p."}, "notes": ["Our DFT code projects the states on free atoms' orbitals, made orthogonal by Löwdin's method, and our own script averages over energy, so counts and shares are approximate.", "A shell's centre is the mean energy of the middle 80% of its filled states, over all its element's atoms, and its marks are the means around their 10% and 90% points. Its count includes its share of the bonds, so a formally empty shell has one too.", "Energies are from the Fermi level, and states are counted down to −12 eV, or −17 for Cr 3d. A shell may have gaps between its marks, so its centre is a mean and needn't be a level. Weight in a distant band can pull a mark far out, and the centre too.", "Densities of states are of both spins, and are converged to about 5%, except beside narrow peaks and in dips. Those at the Fermi level are averaged over about 0.1 eV, so beside a steep edge they take in its tail.", "The rest of the states lies in shells that aren't named, such as most elements' outer s, or in no orbital, as between the atoms. Most metals' empty p shells aren't projected on, so their neighbours' counts and shares take in part of that weight.", "These states are calculated without spin–orbit coupling, which would split Ir 5d.", "The remaining notes are on the crystal's structure and ground state.", "r²SCAN puts the magnetic metals Cr, Fe and Co too low in energy beside many of their compounds, so one that has been made can seem unstable, most of all where that element is among its competing phases.", "r²SCAN can give a metal moments that are too large, or that the real one lacks, and can choose the wrong order.", "r²SCAN's large moments on Cr made several metals' volumes over 5% too large in our tests."], "structure": {"cell": {"a": 3.84, "b": 7.381, "c": 11.526}, "sites": [["Cr", "4g", 0, 0.2497, 0], ["Cr", "8l", 0, 0.2501, 0.3332], ["Rh", "2b", 0, 0.5, 0.5], ["Ir", "2c", 0.5, 0.5, 0], ["Ir", "4i", 0, 0, 0.1664], ["Ir", "4j", 0.5, 0, 0.3327]], "relaxed_in": "r²SCAN", "starting_structure": "a calculated one from the Alexandria database"}, "values": {"filled_shells": {"Cr 3d": {"electrons_per_atom": 5.0, "centre_eV": -2.03, "lower_mark_eV": -4.8, "upper_mark_eV": -0.4}, "Rh 4d": {"electrons_per_atom": 8.3, "centre_eV": -2.88, "lower_mark_eV": -5.0, "upper_mark_eV": -0.8}, "Ir 5d": {"electrons_per_atom": 7.9, "centre_eV": -3.23, "lower_mark_eV": -5.3, "upper_mark_eV": -0.8}}, "states_at_the_fermi_level_per_eV_per_atom": 1.24, "mean_states_per_eV_per_atom_in_ranges_from_the_fermi_level": {"−1.5 to 0 eV": 1.38, "−0.3 to 0 eV": 1.16, "0 to 0.3 eV": 0.95, "0 to 1.5 eV": 0.57}, "shares_at_the_fermi_level_percent": {"Cr 3d": 47, "Ir 5d": 29, "Rh 4d": 5, "the rest": 19}, "states_at_the_fermi_level_per_eV_per_atom_of_its_element": {"Cr 3d": 1.17, "Rh 4d": 0.73, "Ir 5d": 0.86}}, "ground_state": {"method": "r²SCAN", "program": "our DFT code", "energy_above_hull_meV_per_atom": 9, "magnetic_order": "antiferromagnetic"}, "notes_on_the_results": {"notes": ["Within 1.5 eV of the Fermi level the density of states, per eV and atom and averaged over about 0.1 eV, is highest (2.07) at −0.70 eV. Within 1.5 eV of the Fermi level it is lowest (0.36) at +0.75 eV."]}, "run_times": {"this_property": ["Our DFT code, r²SCAN single point with density of states (24 atoms, 135 k-points, 918-point k-mesh for the density of states, spin-polarised): 1.9 min on 16 vCPUs (AMD EPYC)."]}}